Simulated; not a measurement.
{"series": "HCl splitting across Ge–Se in amorphous films", "what_changes": "the film", "about": "These values are gathered from the members' own records, and the series may have further members that aren't given here. A pair of members is compared in the methods that have both. The methods disagree on it if two put it in opposite orders, each by more than any stated margin, and it's otherwise too close to tell if one is within that margin. Signs are counted likewise. A percentage is null where the mean size is within the margin. Agreement between methods doesn't show that they're right.", "quantities": [{"quantity": "the lowest top over the free gas, in eV", "methods_and_checks": ["Plane-wave PAW DFT in VASP 6.6.1, at Γ, in periodic amorphous cells with no surface, which a learned potential quenched or annealed and DFT relaxed. The learned potential PET-MAD searched the bonds, and r²SCAN+rVV10 repeated a few. The other methods are single points at its structures. A molecule H–Y splits across a bond M–X, to give M–Y and X–H. It reacts, with no second one to help it, and energies have no zero-point term. A top is a path's highest saddle, and its barrier counts from the lowest minimum found before it, inside the film. A lowest value is among the few bonds that DFT repeated, and a typical one is a mean over about three near the potential's median. Energies over the free gas include the strain of making room in a cell of fixed volume, which a surface would spare, and which can outweigh the bonds' own energies in a dense film or for a large molecule. At a metal, Y usually ends among several cations, of which M is only one and needn't be the nearest, so a film's different bonds can give much the same products. In a silicate X may have no second Si, so that the reaction there cuts no bridge between two Si. These reactions missed our thin check against measurements: the lowest energies of reaction were about 1.1 eV (530%) too low, the measured ones lay between our lowest and typical ones, and one of three orders was wrong. In small molecules all four functionals put such tops about 0.2 eV (15%) under CCSD(T)'s, so their agreement doesn't bound the error. A typical value is also unsure by about 0.2 eV (11 to 27%), from the choice of bonds. In films with a metal, a harder search moved values by up to 0.4 eV (about half their size), and a large molecule's typical ones by far more."], "members": [{"member": "amorphous GeSe", "note": "Of the 6 bonds studied, the molecule splits at another bond first at 1. M and X stay bonded.", "r²SCAN+rVV10": 0.24, "r²SCAN": 0.52, "rev-vdW-DF2": 0.13, "PBE0-D3(BJ)": 0.3}, {"member": "amorphous GeSe₂", "r²SCAN+rVV10": 0.25, "r²SCAN": 0.52, "rev-vdW-DF2": 0.14, "PBE0-D3(BJ)": 0.17}], "agreement": {"margin": 0.1, "all methods": {"on_each_member's_sign": {"agree": 2, "disagree": 0}, "on_each_pair's_order": {"agree": 0, "disagree": 0, "too_close_to_tell": 1}}, "r²SCAN against r²SCAN+rVV10": {"on_each_member's_sign": {"agree": 2, "disagree": 0}, "on_each_pair's_order": {"agree": 0, "disagree": 0, "too_close_to_tell": 1}, "mean_difference": 0.275, "mean_absolute_difference_as_percent_of_the_mean_size": 112.2, "mean_absolute_difference_in_changes_between_members_as_percent_of_their_mean_size": null}, "rev-vdW-DF2 against r²SCAN+rVV10": {"on_each_member's_sign": {"agree": 2, "disagree": 0}, "on_each_pair's_order": {"agree": 0, "disagree": 0, "too_close_to_tell": 1}, "mean_difference": -0.11, "mean_absolute_difference_as_percent_of_the_mean_size": 44.9, "mean_absolute_difference_in_changes_between_members_as_percent_of_their_mean_size": null}, "PBE0-D3(BJ) against r²SCAN+rVV10": {"on_each_member's_sign": {"agree": 2, "disagree": 0}, "on_each_pair's_order": {"agree": 0, "disagree": 0, "too_close_to_tell": 1}, "mean_difference": -0.01, "mean_absolute_difference_as_percent_of_the_mean_size": 28.6, "mean_absolute_difference_in_changes_between_members_as_percent_of_their_mean_size": null}}}, {"quantity": "the barrier at the bond with the lowest top, in eV", "methods_and_checks": ["Plane-wave PAW DFT in VASP 6.6.1, at Γ, in periodic amorphous cells with no surface, which a learned potential quenched or annealed and DFT relaxed. The learned potential PET-MAD searched the bonds, and r²SCAN+rVV10 repeated a few. The other methods are single points at its structures. A molecule H–Y splits across a bond M–X, to give M–Y and X–H. It reacts, with no second one to help it, and energies have no zero-point term. A top is a path's highest saddle, and its barrier counts from the lowest minimum found before it, inside the film. A lowest value is among the few bonds that DFT repeated, and a typical one is a mean over about three near the potential's median. Energies over the free gas include the strain of making room in a cell of fixed volume, which a surface would spare, and which can outweigh the bonds' own energies in a dense film or for a large molecule. At a metal, Y usually ends among several cations, of which M is only one and needn't be the nearest, so a film's different bonds can give much the same products. In a silicate X may have no second Si, so that the reaction there cuts no bridge between two Si. These reactions missed our thin check against measurements: the lowest energies of reaction were about 1.1 eV (530%) too low, the measured ones lay between our lowest and typical ones, and one of three orders was wrong. In small molecules all four functionals put such tops about 0.2 eV (15%) under CCSD(T)'s, so their agreement doesn't bound the error. A typical value is also unsure by about 0.2 eV (11 to 27%), from the choice of bonds. In films with a metal, a harder search moved values by up to 0.4 eV (about half their size), and a large molecule's typical ones by far more."], "members": [{"member": "amorphous GeSe", "note": "Of the 6 bonds studied, the molecule splits at another bond first at 1. M and X stay bonded.", "r²SCAN+rVV10": 0.82, "r²SCAN": 0.82, "rev-vdW-DF2": 0.69, "PBE0-D3(BJ)": 0.91}, {"member": "amorphous GeSe₂", "r²SCAN+rVV10": 0.67, "r²SCAN": 0.7, "rev-vdW-DF2": 0.57, "PBE0-D3(BJ)": 0.61}], "agreement": {"margin": 0.1, "all methods": {"on_each_member's_sign": {"agree": 2, "disagree": 0}, "on_each_pair's_order": {"agree": 1, "disagree": 0}}, "r²SCAN against r²SCAN+rVV10": {"on_each_member's_sign": {"agree": 2, "disagree": 0}, "on_each_pair's_order": {"agree": 1, "disagree": 0}, "mean_difference": 0.015, "mean_absolute_difference_as_percent_of_the_mean_size": 2.0, "mean_absolute_difference_in_changes_between_members_as_percent_of_their_mean_size": 20.0}, "rev-vdW-DF2 against r²SCAN+rVV10": {"on_each_member's_sign": {"agree": 2, "disagree": 0}, "on_each_pair's_order": {"agree": 1, "disagree": 0}, "mean_difference": -0.115, "mean_absolute_difference_as_percent_of_the_mean_size": 15.4, "mean_absolute_difference_in_changes_between_members_as_percent_of_their_mean_size": 20.0}, "PBE0-D3(BJ) against r²SCAN+rVV10": {"on_each_member's_sign": {"agree": 2, "disagree": 0}, "on_each_pair's_order": {"agree": 1, "disagree": 0}, "mean_difference": 0.015, "mean_absolute_difference_as_percent_of_the_mean_size": 10.1, "mean_absolute_difference_in_changes_between_members_as_percent_of_their_mean_size": 100.0}}}, {"quantity": "the lowest energy of reaction, in eV", "methods_and_checks": ["Plane-wave PAW DFT in VASP 6.6.1, at Γ, in periodic amorphous cells with no surface, which a learned potential quenched or annealed and DFT relaxed. The learned potential PET-MAD searched the bonds, and r²SCAN+rVV10 repeated a few. The other methods are single points at its structures. A molecule H–Y splits across a bond M–X, to give M–Y and X–H. It reacts, with no second one to help it, and energies have no zero-point term. A top is a path's highest saddle, and its barrier counts from the lowest minimum found before it, inside the film. A lowest value is among the few bonds that DFT repeated, and a typical one is a mean over about three near the potential's median. Energies over the free gas include the strain of making room in a cell of fixed volume, which a surface would spare, and which can outweigh the bonds' own energies in a dense film or for a large molecule. At a metal, Y usually ends among several cations, of which M is only one and needn't be the nearest, so a film's different bonds can give much the same products. In a silicate X may have no second Si, so that the reaction there cuts no bridge between two Si. These reactions missed our thin check against measurements: the lowest energies of reaction were about 1.1 eV (530%) too low, the measured ones lay between our lowest and typical ones, and one of three orders was wrong. In small molecules all four functionals put such tops about 0.2 eV (15%) under CCSD(T)'s, so their agreement doesn't bound the error. A typical value is also unsure by about 0.2 eV (11 to 27%), from the choice of bonds. In films with a metal, a harder search moved values by up to 0.4 eV (about half their size), and a large molecule's typical ones by far more."], "members": [{"member": "amorphous GeSe", "r²SCAN+rVV10": -0.15, "r²SCAN": 0.14, "rev-vdW-DF2": -0.05, "PBE0-D3(BJ)": -0.22}, {"member": "amorphous GeSe₂", "r²SCAN+rVV10": -0.33, "r²SCAN": -0.09, "rev-vdW-DF2": -0.36, "PBE0-D3(BJ)": -0.29}], "agreement": {"margin": 0.1, "all methods": {"on_each_member's_sign": {"agree": 0, "disagree": 1, "too_close_to_tell": 1}, "on_each_pair's_order": {"agree": 0, "disagree": 0, "too_close_to_tell": 1}}, "r²SCAN against r²SCAN+rVV10": {"on_each_member's_sign": {"agree": 0, "disagree": 1, "too_close_to_tell": 1}, "on_each_pair's_order": {"agree": 1, "disagree": 0}, "mean_difference": 0.265, "mean_absolute_difference_as_percent_of_the_mean_size": 110.4, "mean_absolute_difference_in_changes_between_members_as_percent_of_their_mean_size": 27.8}, "rev-vdW-DF2 against r²SCAN+rVV10": {"on_each_member's_sign": {"agree": 1, "disagree": 0, "too_close_to_tell": 1}, "on_each_pair's_order": {"agree": 1, "disagree": 0}, "mean_difference": 0.035, "mean_absolute_difference_as_percent_of_the_mean_size": 27.1, "mean_absolute_difference_in_changes_between_members_as_percent_of_their_mean_size": 72.2}, "PBE0-D3(BJ) against r²SCAN+rVV10": {"on_each_member's_sign": {"agree": 2, "disagree": 0}, "on_each_pair's_order": {"agree": 0, "disagree": 0, "too_close_to_tell": 1}, "mean_difference": -0.015, "mean_absolute_difference_as_percent_of_the_mean_size": 22.9, "mean_absolute_difference_in_changes_between_members_as_percent_of_their_mean_size": 61.1}}}, {"quantity": "a typical top over the free gas, in eV", "methods_and_checks": ["Plane-wave PAW DFT in VASP 6.6.1, at Γ, in periodic amorphous cells with no surface, which a learned potential quenched or annealed and DFT relaxed. The learned potential PET-MAD searched the bonds, and r²SCAN+rVV10 repeated a few. The other methods are single points at its structures. A molecule H–Y splits across a bond M–X, to give M–Y and X–H. It reacts, with no second one to help it, and energies have no zero-point term. A top is a path's highest saddle, and its barrier counts from the lowest minimum found before it, inside the film. A lowest value is among the few bonds that DFT repeated, and a typical one is a mean over about three near the potential's median. Energies over the free gas include the strain of making room in a cell of fixed volume, which a surface would spare, and which can outweigh the bonds' own energies in a dense film or for a large molecule. At a metal, Y usually ends among several cations, of which M is only one and needn't be the nearest, so a film's different bonds can give much the same products. In a silicate X may have no second Si, so that the reaction there cuts no bridge between two Si. These reactions missed our thin check against measurements: the lowest energies of reaction were about 1.1 eV (530%) too low, the measured ones lay between our lowest and typical ones, and one of three orders was wrong. In small molecules all four functionals put such tops about 0.2 eV (15%) under CCSD(T)'s, so their agreement doesn't bound the error. A typical value is also unsure by about 0.2 eV (11 to 27%), from the choice of bonds. In films with a metal, a harder search moved values by up to 0.4 eV (about half their size), and a large molecule's typical ones by far more."], "members": [{"member": "amorphous GeSe", "note": "It's over 3 bonds. The potential found a path of this reaction's own at only 6 of 24 random bonds. M and X stay bonded at 2 of them. A doubt at one of them: The path's stretches weren't all joined by saddles' own descents, so it may have a further hump.", "r²SCAN+rVV10": 1.01, "r²SCAN": 1.31, "rev-vdW-DF2": 0.84, "PBE0-D3(BJ)": 1.06}, {"member": "amorphous GeSe₂", "note": "It's over 3 bonds.", "r²SCAN+rVV10": 1.01, "r²SCAN": 1.28, "rev-vdW-DF2": 0.82, "PBE0-D3(BJ)": 1.11}], "agreement": {"margin": 0.1, "all methods": {"on_each_member's_sign": {"agree": 2, "disagree": 0}, "on_each_pair's_order": {"agree": 0, "disagree": 0, "too_close_to_tell": 1}}, "r²SCAN against r²SCAN+rVV10": {"on_each_member's_sign": {"agree": 2, "disagree": 0}, "on_each_pair's_order": {"agree": 0, "disagree": 0, "too_close_to_tell": 1}, "mean_difference": 0.285, "mean_absolute_difference_as_percent_of_the_mean_size": 28.2, "mean_absolute_difference_in_changes_between_members_as_percent_of_their_mean_size": null}, "rev-vdW-DF2 against r²SCAN+rVV10": {"on_each_member's_sign": {"agree": 2, "disagree": 0}, "on_each_pair's_order": {"agree": 0, "disagree": 0, "too_close_to_tell": 1}, "mean_difference": -0.18, "mean_absolute_difference_as_percent_of_the_mean_size": 17.8, "mean_absolute_difference_in_changes_between_members_as_percent_of_their_mean_size": null}, "PBE0-D3(BJ) against r²SCAN+rVV10": {"on_each_member's_sign": {"agree": 2, "disagree": 0}, "on_each_pair's_order": {"agree": 0, "disagree": 0, "too_close_to_tell": 1}, "mean_difference": 0.075, "mean_absolute_difference_as_percent_of_the_mean_size": 7.4, "mean_absolute_difference_in_changes_between_members_as_percent_of_their_mean_size": null}}}, {"quantity": "a typical barrier, in eV", "methods_and_checks": ["Plane-wave PAW DFT in VASP 6.6.1, at Γ, in periodic amorphous cells with no surface, which a learned potential quenched or annealed and DFT relaxed. The learned potential PET-MAD searched the bonds, and r²SCAN+rVV10 repeated a few. The other methods are single points at its structures. A molecule H–Y splits across a bond M–X, to give M–Y and X–H. It reacts, with no second one to help it, and energies have no zero-point term. A top is a path's highest saddle, and its barrier counts from the lowest minimum found before it, inside the film. A lowest value is among the few bonds that DFT repeated, and a typical one is a mean over about three near the potential's median. Energies over the free gas include the strain of making room in a cell of fixed volume, which a surface would spare, and which can outweigh the bonds' own energies in a dense film or for a large molecule. At a metal, Y usually ends among several cations, of which M is only one and needn't be the nearest, so a film's different bonds can give much the same products. In a silicate X may have no second Si, so that the reaction there cuts no bridge between two Si. These reactions missed our thin check against measurements: the lowest energies of reaction were about 1.1 eV (530%) too low, the measured ones lay between our lowest and typical ones, and one of three orders was wrong. In small molecules all four functionals put such tops about 0.2 eV (15%) under CCSD(T)'s, so their agreement doesn't bound the error. A typical value is also unsure by about 0.2 eV (11 to 27%), from the choice of bonds. In films with a metal, a harder search moved values by up to 0.4 eV (about half their size), and a large molecule's typical ones by far more."], "members": [{"member": "amorphous GeSe", "note": "It's over 3 bonds. The potential found a path of this reaction's own at only 6 of 24 random bonds. M and X stay bonded at 2 of them. A doubt at one of them: The path's stretches weren't all joined by saddles' own descents, so it may have a further hump.", "r²SCAN+rVV10": 0.86, "r²SCAN": 0.87, "rev-vdW-DF2": 0.68, "PBE0-D3(BJ)": 1.0}, {"member": "amorphous GeSe₂", "note": "It's over 3 bonds.", "r²SCAN+rVV10": 0.93, "r²SCAN": 0.94, "rev-vdW-DF2": 0.76, "PBE0-D3(BJ)": 1.08}], "agreement": {"margin": 0.1, "all methods": {"on_each_member's_sign": {"agree": 2, "disagree": 0}, "on_each_pair's_order": {"agree": 0, "disagree": 0, "too_close_to_tell": 1}}, "r²SCAN against r²SCAN+rVV10": {"on_each_member's_sign": {"agree": 2, "disagree": 0}, "on_each_pair's_order": {"agree": 0, "disagree": 0, "too_close_to_tell": 1}, "mean_difference": 0.01, "mean_absolute_difference_as_percent_of_the_mean_size": 1.1, "mean_absolute_difference_in_changes_between_members_as_percent_of_their_mean_size": null}, "rev-vdW-DF2 against r²SCAN+rVV10": {"on_each_member's_sign": {"agree": 2, "disagree": 0}, "on_each_pair's_order": {"agree": 0, "disagree": 0, "too_close_to_tell": 1}, "mean_difference": -0.175, "mean_absolute_difference_as_percent_of_the_mean_size": 19.6, "mean_absolute_difference_in_changes_between_members_as_percent_of_their_mean_size": null}, "PBE0-D3(BJ) against r²SCAN+rVV10": {"on_each_member's_sign": {"agree": 2, "disagree": 0}, "on_each_pair's_order": {"agree": 0, "disagree": 0, "too_close_to_tell": 1}, "mean_difference": 0.145, "mean_absolute_difference_as_percent_of_the_mean_size": 16.2, "mean_absolute_difference_in_changes_between_members_as_percent_of_their_mean_size": null}}}, {"quantity": "a typical energy of reaction, in eV", "methods_and_checks": ["Plane-wave PAW DFT in VASP 6.6.1, at Γ, in periodic amorphous cells with no surface, which a learned potential quenched or annealed and DFT relaxed. The learned potential PET-MAD searched the bonds, and r²SCAN+rVV10 repeated a few. The other methods are single points at its structures. A molecule H–Y splits across a bond M–X, to give M–Y and X–H. It reacts, with no second one to help it, and energies have no zero-point term. A top is a path's highest saddle, and its barrier counts from the lowest minimum found before it, inside the film. A lowest value is among the few bonds that DFT repeated, and a typical one is a mean over about three near the potential's median. Energies over the free gas include the strain of making room in a cell of fixed volume, which a surface would spare, and which can outweigh the bonds' own energies in a dense film or for a large molecule. At a metal, Y usually ends among several cations, of which M is only one and needn't be the nearest, so a film's different bonds can give much the same products. In a silicate X may have no second Si, so that the reaction there cuts no bridge between two Si. These reactions missed our thin check against measurements: the lowest energies of reaction were about 1.1 eV (530%) too low, the measured ones lay between our lowest and typical ones, and one of three orders was wrong. In small molecules all four functionals put such tops about 0.2 eV (15%) under CCSD(T)'s, so their agreement doesn't bound the error. A typical value is also unsure by about 0.2 eV (11 to 27%), from the choice of bonds. In films with a metal, a harder search moved values by up to 0.4 eV (about half their size), and a large molecule's typical ones by far more."], "members": [{"member": "amorphous GeSe", "note": "It's over 3 bonds. The potential found a path of this reaction's own at only 6 of 24 random bonds. M and X stay bonded at 2 of them.", "r²SCAN+rVV10": 0.82, "r²SCAN": 1.12, "rev-vdW-DF2": 0.71, "PBE0-D3(BJ)": 0.82}, {"member": "amorphous GeSe₂", "note": "It's over 3 bonds.", "r²SCAN+rVV10": 0.35, "r²SCAN": 0.62, "rev-vdW-DF2": 0.3, "PBE0-D3(BJ)": 0.29}], "agreement": {"margin": 0.1, "all methods": {"on_each_member's_sign": {"agree": 2, "disagree": 0}, "on_each_pair's_order": {"agree": 1, "disagree": 0}}, "r²SCAN against r²SCAN+rVV10": {"on_each_member's_sign": {"agree": 2, "disagree": 0}, "on_each_pair's_order": {"agree": 1, "disagree": 0}, "mean_difference": 0.285, "mean_absolute_difference_as_percent_of_the_mean_size": 48.7, "mean_absolute_difference_in_changes_between_members_as_percent_of_their_mean_size": 6.4}, "rev-vdW-DF2 against r²SCAN+rVV10": {"on_each_member's_sign": {"agree": 2, "disagree": 0}, "on_each_pair's_order": {"agree": 1, "disagree": 0}, "mean_difference": -0.08, "mean_absolute_difference_as_percent_of_the_mean_size": 13.7, "mean_absolute_difference_in_changes_between_members_as_percent_of_their_mean_size": 12.8}, "PBE0-D3(BJ) against r²SCAN+rVV10": {"on_each_member's_sign": {"agree": 2, "disagree": 0}, "on_each_pair's_order": {"agree": 1, "disagree": 0}, "mean_difference": -0.03, "mean_absolute_difference_as_percent_of_the_mean_size": 5.1, "mean_absolute_difference_in_changes_between_members_as_percent_of_their_mean_size": 12.8}}}]}